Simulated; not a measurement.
{"material": "TiSi on ZnS(110)", "family": "semiconductors under one contact", "design": {"semiconductor": "ZnS", "face": "(110)", "contact": "TiSi"}, "name": "TiSi on ZnS(110)", "semiconductor": "ZnS", "semiconductor_face": "(110)", "contact": "TiSi", "contact_structure": "FeB type", "contact_space_group": "Pnma", "spin": "none, so any magnetic order is left out", "terminating_element": null, "segregated_element": null, "method": "Periodic cells of alternating semiconductor and contact, each with two interfaces and its own orientation of the contact, which takes the strain. The learned potential PET-MAD chose each cell's endings and arrangement. Our DFT code then relaxed all but the semiconductor's middle in r²SCAN (PAW, 480 eV). A barrier joins r²SCAN's Fermi level to the bulk's HSE06 band edges through the electrostatic potential in that middle, with spin–orbit coupling in the valence edge. It and the interface energy are means of the cell's two interfaces. The interface energy is against the bulk semiconductor and the strained contact, whose strain energy is the learned potential's, at the chemical potentials given, which are in the middle of any range that is left free, and against the pure element for any added atoms. That with no reservoir has each cell at the potentials that favour it least, of those that the two crystals allow. A relaxation has settled once its forces are under 0.12 eV/Å and the next step promises under 0.03 eV, or once they are under 0.35 eV/Å and two steps have gained under 0.03 eV.", "check_against_measurements": {"summary": "The calculated electron barriers were compared with 84 published values, for cleanly laid metals and a few silicides on 16 semiconductors, and their difference between two semiconductors under one contact was 0.42 eV off (root mean square), or 0.38 eV without two partly finished cases. Diamond, SiC, GaN and ZnO were then set aside, as their barriers had been 0.6 to 1.2 eV off in separate checks of changing the contact, and on the other eleven it was 0.30 eV off, against 0.58 eV for predicting none, with barriers that were 0.16 eV too low on average, and nearly 0.4 eV on ZnS, ZnTe and CdTe. The difference between two contacts on one III–V crystal was worse than predicting none, and so was that between two nitrides or other such compounds on Si or Ge. On Ge, counting a later comparison, six of the seven contacts that were calculated under 0.35 eV measure 0.49 to 0.60. The ordered alloys, InAs, GaSb, AlSb, AlP, BP, BAs, BeTe, CdSe, the polar faces of CdS, compound contacts on any of these but Si and Ge, hole barriers, interface energies and the effect of changing the face are unchecked.", "properties": {"electron barrier": {"bar": "missed, with an error in a change of 0.42 eV, against a bar of 0.40 and 1.50 for predicting no change, once two partly finished cases are counted", "least_change_taken_as_resolved": "0.45 eV"}}, "failed": {"a barrier's change between two contacts on one III–V crystal": "an error in a change of 0.22 eV, against a bar of 0.40 and 0.17 for predicting no change", "a barrier's change between two nitrides or other such compounds on Si or Ge": "an error in a change of 0.36 eV, against a bar of 0.40 and 0.26 for predicting no change"}}, "notes": ["every interface is clean and at 0 K; the search lets the outer 3 to 4 Å of each crystal mix, which for a reactive metal can take up most or all of the contact, as that may be only 11 Å thick", "the search is short and can miss the lowest arrangement, and the barriers have no image lowering or band bending", "the k-mesh is shifted to leave out the zone's centre, so states at a band's very edge aren't sampled; a negative barrier means that the Fermi level lies in the band, and its size is rough", "VASP supplied the band edges' small steps from the k-mesh to the true extrema, and the spin–orbit shift"], "caution": "Some of these results are doubtful; see the notes after them.", "electron_barrier_eV": 1.36, "hole_barrier_eV": 2.0, "hse06_band_gap_eV": 3.36, "interface_energy_J_per_m2": 0.86, "interface_energy_with_no_reservoir_J_per_m2": 2.04, "values_are": "means over the cells", "cells_without_a_result": 0, "barrier_standard_error_eV": 0.14, "barrier_standard_error_is": "from the 0.14 eV by which such a contact's cells usually scatter", "chemical_potentials_against_the_elements_eV": {"Zn": -0.98, "S": -0.98, "Ti": -0.8, "Si": -0.8}, "cells": [{"contact_face": "(010)", "contact_strains_percent": [1.4, -6.5], "area_angstrom2": 61.6, "formula": "S40Si25Ti29Zn34", "electron_barrier_eV": 1.36, "hole_barrier_eV": 2.0, "interface_energy_J_per_m2": 0.86, "rough_electron_barriers_at_the_semiconductors_upper_and_lower_faces_from_the_field_in_its_middle_eV": [1.48, 1.23], "k_mesh": [4, 4, 1], "largest_force_eV_per_angstrom": 0.117, "relaxation_settled": true, "thickest_mixed_layer_angstrom": 1.6, "contact_atoms": 54, "contact_atoms_over_3.6_angstrom_from_the_semiconductors": 30, "structure_from_the_learned_potential": {"lattice_angstrom": [[3.81, 5.388, 0.0], [-7.62, 5.388, 0.0], [-1.721, -1.388, 36.628]], "species": ["Ti", "Si", "Ti", "Ti", "Ti", "Si", "Si", "Si", "S", "Ti", "Ti", "Ti", "Ti", "Si", "Si", "S", "S", "S", "Zn", "S", "S", "Zn", "Zn", "Zn", "Zn", "Zn", "S", "S", "S", "S", "S", "S", "Zn", "Zn", "Zn", "S", "S", "S", "Zn", "Zn", "Zn", "S", "S", "S", "Zn", "Zn", "Zn", "S", "S", "S", "Zn", "Zn", "Zn", "S", "S", "S", "Zn", "Zn", "Zn", "S", "S", "S", "Zn", "Zn", "Zn", "S", "S", "S", "Zn", "Zn", "Zn", "S", "S", "Zn", "S", "Zn", "Zn", "Zn", "Zn", "S", "Zn", "S", "S", "S", "Zn", "S", "Ti", "S", "S", "Si", "Si", "Ti", "Si", "Ti", "Ti", "Ti", "Ti", "Ti", "Ti", "Si", "Si", "Ti", "Si", "Si", "Ti", "Ti", "Si", "Si", "Si", "Si", "Ti", "Ti", "Ti", "Ti", "Ti", "Ti", "Si", "Si", "Si", "Si", "Ti", "Ti", "Si", "Si", "Si", "Si", "Ti", "Ti"], "cartesian_positions_angstrom": [[1.211, 2.453, -14.028], [-0.101, 4.491, -13.986], [-3.659, 9.863, -13.93], [-2.611, 5.139, -13.907], [0.2, 7.204, -13.911], [-5.004, 3.97, -13.849], [-3.912, 7.241, -13.849], [-1.123, 1.336, -13.786], [-0.936, 5.854, -12.221], [1.533, 5.175, -12.162], [-5.227, 5.766, -12.053], [-2.244, 7.845, -12.013], [-1.155, 3.187, -12.013], [-5.011, 8.228, -11.975], [-3.66, 3.769, -11.847], [-3.534, 9.955, -11.464], [0.665, 3.68, -10.528], [-1.862, 1.538, -9.848], [-3.624, 5.153, -9.654], [-1.949, 6.852, -9.584], [-5.537, 6.49, -9.501], [-0.007, 5.591, -9.319], [-0.03, 0.234, -9.291], [-5.708, 8.063, -7.691], [-1.859, 2.715, -7.669], [-1.934, 8.119, -7.647], [-3.769, 3.991, -7.655], [-3.857, 9.454, -7.62], [0.016, 4.083, -7.506], [-1.924, 6.764, -5.74], [-5.709, 6.733, -5.75], [-1.894, 1.364, -5.761], [-3.803, 5.374, -5.737], [-7.621, 5.398, -5.688], [-0.01, 5.438, -5.642], [-3.81, 4.041, -3.81], [-3.81, 9.429, -3.81], [0.0, 4.041, -3.81], [-1.905, 8.082, -3.81], [-5.715, 8.082, -3.81], [-1.905, 2.694, -3.81], [-1.905, 6.735, -1.905], [-5.715, 6.735, -1.905], [-1.905, 1.347, -1.905], [-3.81, 5.388, -1.905], [-3.81, 10.776, -1.905], [0.0, 5.388, -1.905], [-3.81, 4.041, 0.0], [-3.81, 9.429, 0.0], [0.0, 4.041, 0.0], [-1.905, 8.082, 0.0], [-5.715, 8.082, 0.0], [-1.905, 2.694, 0.0], [-1.905, 6.735, 1.905], [-5.715, 6.735, 1.905], [-1.905, 1.347, 1.905], [-3.81, 5.388, 1.905], [-7.62, 5.388, 1.905], [0.0, 5.388, 1.905], [-3.81, 4.041, 3.81], [-3.81, 9.429, 3.81], [0.0, 4.041, 3.81], [-1.905, 8.082, 3.81], [-5.715, 8.082, 3.81], [-1.905, 2.694, 3.81], [-1.903, 6.748, 5.725], [-5.699, 6.709, 5.685], [-1.916, 1.37, 5.759], [-3.779, 5.355, 5.763], [-7.633, 5.417, 5.675], [-0.011, 5.402, 5.703], [-3.78, 9.374, 7.515], [-0.023, 4.037, 7.592], [-5.736, 8.119, 7.519], [-3.799, 4.069, 7.736], [-1.92, 2.69, 7.72], [-1.85, 8.012, 7.704], [-3.802, 10.807, 9.248], [-0.129, 5.422, 9.458], [-5.722, 6.765, 9.417], [-3.699, 5.544, 9.565], [1.875, 6.659, 9.636], [-1.864, 6.867, 9.674], [-0.277, 3.793, 11.204], [1.832, 2.836, 11.2], [-3.946, 9.663, 11.364], [-0.696, 1.363, 11.836], [-4.164, 4.922, 11.86], [-1.429, 7.586, 13.384], [-2.684, 4.204, 13.401], [-6.348, 7.016, 13.415], [-2.732, 9.783, 13.506], [2.24, 4.93, 13.483], [-0.145, 3.723, 13.59], [-3.844, 6.482, 13.659], [0.879, 7.099, 13.69], [-1.602, 5.798, 15.233], [-5.333, 8.509, 15.325], [-0.503, 1.038, 15.333], [-5.6, 5.834, 15.361], [0.847, 5.286, 15.389], [-4.334, 3.684, 15.399], [-1.801, 3.145, 15.432], [-2.943, 8.024, 15.435], [0.898, 7.092, 17.235], [-2.9, 9.791, 17.24], [-6.447, 7.064, 17.199], [-2.63, 4.384, 17.22], [2.314, 4.919, 17.201], [-1.517, 7.568, 17.213], [-0.11, 3.771, 17.238], [-3.934, 6.464, 17.224], [-5.347, 8.505, 19.039], [-1.536, 5.811, 19.068], [-0.515, 1.035, 19.05], [-4.332, 3.727, 19.038], [0.871, 5.288, 19.05], [-2.946, 7.988, 19.061], [-1.798, 3.141, 19.06], [-5.608, 5.835, 19.057], [0.88, 7.077, 20.874], [-2.922, 9.79, 20.914], [-6.436, 7.072, 20.867], [-2.658, 4.379, 20.868], [2.28, 4.904, 20.894], [-1.518, 7.623, 20.898], [-0.115, 3.8, 20.916], [-3.926, 6.476, 20.91]]}, "structure_relaxed_in_r2scan": {"lattice_angstrom": [[3.81, 5.388, 0.0], [-7.62, 5.388, 0.0], [-1.734, -1.404, 36.691]], "species": ["Ti", "Si", "Ti", "Ti", "Ti", "Si", "Si", "Si", "S", "Ti", "Ti", "Ti", "Ti", "Si", "Si", "S", "S", "S", "Zn", "S", "S", "Zn", "Zn", "Zn", "Zn", "Zn", "S", "S", "S", "S", "S", "S", "Zn", "Zn", "Zn", "S", "S", "S", "Zn", "Zn", "Zn", "S", "S", "S", "Zn", "Zn", "Zn", "S", "S", "S", "Zn", "Zn", "Zn", "S", "S", "S", "Zn", "Zn", "Zn", "S", "S", "S", "Zn", "Zn", "Zn", "S", "S", "S", "Zn", "Zn", "Zn", "S", "S", "Zn", "S", "Zn", "Zn", "Zn", "Zn", "S", "Zn", "S", "S", "S", "Zn", "S", "Ti", "S", "S", "Si", "Si", "Ti", "Si", "Ti", "Ti", "Ti", "Ti", "Ti", "Ti", "Si", "Si", "Ti", "Si", "Si", "Ti", "Ti", "Si", "Si", "Si", "Si", "Ti", "Ti", "Ti", "Ti", "Ti", "Ti", "Si", "Si", "Si", "Si", "Ti", "Ti", "Si", "Si", "Si", "Si", "Ti", "Ti"], "cartesian_positions_angstrom": [[1.202, 2.453, -14.039], [-0.067, 4.532, -14.03], [-3.645, 9.882, -13.924], [-2.597, 5.146, -13.93], [0.197, 7.228, -13.951], [-4.995, 4.023, -13.876], [-3.9, 7.222, -13.909], [-1.142, 1.33, -13.826], [-0.922, 5.868, -12.275], [1.515, 5.156, -12.144], [-5.245, 5.77, -11.99], [-2.232, 7.851, -12.066], [-1.121, 3.195, -12.071], [-4.928, 8.237, -12.076], [-3.633, 3.774, -11.905], [-3.521, 9.969, -11.449], [0.598, 3.677, -10.512], [-1.888, 1.527, -9.79], [-3.659, 5.155, -9.656], [-1.971, 6.829, -9.586], [-5.571, 6.495, -9.495], [-0.036, 5.573, -9.313], [-0.055, 0.217, -9.282], [-5.72, 8.061, -7.688], [-1.868, 2.71, -7.664], [-1.946, 8.1, -7.657], [-3.787, 3.984, -7.648], [-3.86, 9.438, -7.601], [0.009, 4.078, -7.48], [-1.928, 6.76, -5.731], [-5.714, 6.728, -5.741], [-1.896, 1.364, -5.741], [-3.81, 5.372, -5.746], [-7.625, 5.394, -5.689], [-0.012, 5.444, -5.634], [-3.81, 4.041, -3.81], [-3.81, 9.429, -3.81], [0.0, 4.041, -3.81], [-1.905, 8.082, -3.81], [-5.715, 8.082, -3.81], [-1.905, 2.694, -3.81], [-1.905, 6.735, -1.905], [-5.715, 6.735, -1.905], [-1.905, 1.347, -1.905], [-3.81, 5.388, -1.905], [-3.81, 10.776, -1.905], [0.0, 5.388, -1.905], [-3.81, 4.041, 0.0], [-3.81, 9.429, 0.0], [0.0, 4.041, 0.0], [-1.905, 8.082, 0.0], [-5.715, 8.082, 0.0], [-1.905, 2.694, 0.0], [-1.905, 6.735, 1.905], [-5.715, 6.735, 1.905], [-1.905, 1.347, 1.905], [-3.81, 5.388, 1.905], [-7.62, 5.388, 1.905], [0.0, 5.388, 1.905], [-3.81, 4.041, 3.81], [-3.81, 9.429, 3.81], [0.0, 4.041, 3.81], [-1.905, 8.082, 3.81], [-5.715, 8.082, 3.81], [-1.905, 2.694, 3.81], [-1.901, 6.749, 5.724], [-5.701, 6.707, 5.678], [-1.913, 1.367, 5.748], [-3.78, 5.359, 5.756], [-7.631, 5.411, 5.68], [-0.009, 5.406, 5.694], [-3.783, 9.369, 7.521], [-0.015, 4.037, 7.573], [-5.736, 8.109, 7.523], [-3.794, 4.065, 7.713], [-1.915, 2.694, 7.706], [-1.847, 8.018, 7.705], [-3.83, 10.805, 9.254], [-0.108, 5.425, 9.442], [-5.719, 6.736, 9.395], [-3.687, 5.542, 9.544], [1.873, 6.681, 9.606], [-1.851, 6.866, 9.669], [-0.265, 3.786, 11.161], [1.836, 2.764, 11.222], [-3.997, 9.677, 11.394], [-0.676, 1.411, 11.828], [-4.151, 4.902, 11.855], [-1.426, 7.606, 13.469], [-2.645, 4.232, 13.409], [-6.361, 7.017, 13.449], [-2.726, 9.791, 13.491], [2.24, 4.942, 13.484], [-0.151, 3.723, 13.541], [-3.847, 6.484, 13.637], [0.897, 7.092, 13.663], [-1.615, 5.806, 15.264], [-5.378, 8.509, 15.331], [-0.516, 1.019, 15.326], [-5.585, 5.832, 15.374], [0.829, 5.294, 15.392], [-4.328, 3.678, 15.396], [-1.792, 3.153, 15.43], [-2.967, 8.057, 15.436], [0.91, 7.099, 17.242], [-2.883, 9.798, 17.244], [-6.474, 7.061, 17.211], [-2.657, 4.381, 17.232], [2.309, 4.911, 17.207], [-1.519, 7.57, 17.217], [-0.12, 3.794, 17.248], [-3.946, 6.493, 17.218], [-5.369, 8.503, 19.048], [-1.555, 5.811, 19.066], [-0.522, 1.027, 19.057], [-4.347, 3.71, 19.051], [0.862, 5.309, 19.074], [-2.96, 7.998, 19.076], [-1.797, 3.144, 19.082], [-5.598, 5.842, 19.08], [0.883, 7.09, 20.923], [-2.918, 9.791, 20.928], [-6.458, 7.076, 20.9], [-2.678, 4.396, 20.888], [2.279, 4.888, 20.92], [-1.529, 7.616, 20.921], [-0.129, 3.811, 20.929], [-3.939, 6.514, 20.953]]}}], "notes_on_the_results": {"notes": ["in cell 1 the two interfaces together are rich in the semiconductor's anions, as the search could choose among a face's endings and add atoms; a real contact with fewer to draw on could have another barrier", "in its cell the two crystals have mixed, so the interface isn't abrupt: the barrier there is that of the mixed layer found, and not of the contact's own crystal and face, and the interface energy includes the heat of that reaction, as far as this thin cell and short search let it go", "the search could add or remove atoms at the chemical potentials given, as if from a reservoir, and the interface energy includes what that gained; had the two crystals been their only source, with pure elements left over, the same cells would give 2.04 J/m², or less if those elements reacted in turn", "the calculated gap is 0.2 to 0.4 eV narrower than the measured one"]}, "run_times": ["structure search with the learned potential PET-MAD (128 atoms): 754 s on 16 vCPUs (Intel Xeon).", "r²SCAN relaxation in our DFT code (128 atoms): 366 s on 16 vCPUs (Intel Xeon).", "r²SCAN single point in our DFT code (128 atoms): 1,035 s on 16 vCPUs (Intel Xeon)."]}